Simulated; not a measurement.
{"formula": "KReBr6", "space_group": "C2/c", "property": "band gap", "method": {"name": "HSE06, without phonons or spin–orbit coupling", "program": "dft", "known_error": "In our one test on a magnet of a 4d or 5d metal HSE06's gap was about 2 eV wider than the measured one, and in 44 magnetic insulators of 3d metals it missed by 0.7 eV on average."}, "notes": ["The least direct gap is taken within one spin.", "HSE06's band edges were sought on its k-mesh, at points where the ground state's bands lie at or near their edges, and where its own levels pointed to a narrower gap. So a place that symmetry doesn't fix is usually taken from those bands, and is only rough.", "HSE06 with spin–orbit coupling isn't set up here for magnets.", "Spin–orbit coupling, which is left out, may change this gap.", "Coordinates of k are in the reciprocal axes of the conventional cell.", "The remaining notes are on the crystal's structure and ground state.", "Without a U, r²SCAN+rVV10 can turn an insulating oxide or halide with moments into a metal.", "The magnetic orders were compared without spin–orbit coupling, which is strong on Re, and can change which is lowest.", "r²SCAN+rVV10 can give a metal moments that are too large, or that the real one lacks, and can choose the wrong order."], "caution": "The crystal's structure or ground state is in some doubt; see the notes after the results.", "structure": {"cell": {"a": 9.917, "b": 8.54, "c": 11.557, "beta": 96.76}, "sites": [["K", "4e", 0, 0.5102, 0.25], ["Re", "4c", 0.25, 0.25, 0], ["Br", "8f", 0.0207, 0.1689, 0.9174], ["Br", "8f", 0.1788, 0.4717, 0.5082], ["Br", "8f", 0.1887, 0.2009, 0.2013]], "relaxed_in": "r²SCAN+rVV10", "starting_structure": "a calculated one from the Alexandria database"}, "values": {"band_gap_eV": 0.41, "gap_type": "indirect", "valence_top_at": "near k = (0, 0.55, 0)", "conduction_bottom_at": "Γ", "least_direct_gap_eV": 0.64, "least_direct_gap_at": "near k = (0.09, 0.19, −0.09)", "band_gap_with_spin_orbit_eV": null}, "ground_state": {"method": "r²SCAN+rVV10", "program": "dft", "energy_above_hull_meV_per_atom": 16, "band_gap_eV": 0.0, "band_gap_with_spin_orbit_eV": 0.0, "magnetic_order": "ferromagnetic", "kind_of_order_is_decided_in_this_method": false}, "notes_on_the_results": {"notes": ["Both edges belong to the majority spin.", "The remaining notes are on the crystal's structure and ground state.", "The magnetic order is undecided, since the lowest states are too close to rank with confidence."]}, "run_times": {"this_property": ["HSE06 single point with band energies, 5 runs (16 atoms, 30 k-points, spin-polarised): from 59 s (bands at 17 k-points) to 2.0 min (bands at 10 k-points) on 32 vCPUs (Intel Xeon), summing to 7.1 min.", "PBEsol+U single point, 6 runs (16 atoms, 9 k-points, spin-polarised): 12 to 15 s each on 4 vCPUs (Intel Xeon), summing to 82 s.", "PBEsol+U search for the lowest filling of the orbitals (16 atoms, 9 k-points, spin-polarised, light settings): 61 s on 4 vCPUs (Intel Xeon).", "Together these used 4.0 vCPU-hours."]}}